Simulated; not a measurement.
{"formula": "Tl2Ag2MnO6", "space_group": "C2/m", "property": "electric field gradients and quadrupole couplings", "method": {"name": "r²SCAN", "program": "dft", "known_error": "In our tests on 74 crystals, none a known magnet or with a U, 83 quadrupole couplings lay typically 10% from the measured ones, but small ones can be far off, and in four salts with nearly degenerate d orbitals Fe's Mössbauer splittings were mostly 1.6 to 3 times too large."}, "notes": ["The gradients are for atoms at rest. Vzz is the tensor's principal value of largest size. A coupling is the size of eQVzz/h, for the isotope's tabulated quadrupole moment Q (Stone, IAEA, INDC(NDS)-0833, 2021). A site's number counts its element's sites in the structure's order.", "Spin–orbit coupling is left out, which can move the gradients at and beside Tl. In our tests it moved some heavy elements' by next to nothing, and Bi's in Bi₂Se₃ by over half.", "We haven't compared a gradient at Tl with measurement, so the known error doesn't cover it.", "The gradients are those of the magnetic state, whose order, uneven filling of the orbitals or slight distortion can give a site a gradient or an asymmetry that the structure's symmetry forbids. Where it makes a site's atoms differ, the largest is given. An NQR line leaves out the hyperfine field of that order, which would split it.", "The remaining notes are on the crystal's structure and ground state.", "r²SCAN can choose the wrong magnetic order, or give one to a crystal that really has none."], "caution": "Some of these results are doubtful; see the notes after them.", "values": {"sites": {"Tl": {"Vzz_1e21_V_per_m2": 21.8, "asymmetry": 0.41}, "Ag": {"Vzz_1e21_V_per_m2": -18.6, "asymmetry": 0.16}, "Mn": {"Vzz_1e21_V_per_m2": -3.03, "asymmetry": 0.23, "Vzz_axis": "towards a neighbouring O", "isotope": "55Mn", "quadrupole_coupling_size_MHz": 24.2, "highest_NQR_line_MHz": 7.19}, "O1": {"Vzz_1e21_V_per_m2": -4.68, "asymmetry": 0.8, "isotope": "17O", "quadrupole_coupling_size_MHz": 2.9, "highest_NQR_line_MHz": 0.792}, "O2": {"Vzz_1e21_V_per_m2": -3.41, "asymmetry": 0.98, "isotope": "17O", "quadrupole_coupling_size_MHz": 2.11, "highest_NQR_line_MHz": 0.561}}}, "structure": {"cell": {"a": 5.652, "b": 9.726, "c": 6.146, "beta": 92.02}, "sites": [["Tl", "4g", 0, 0.3364, 0], ["Ag", "4h", 0, 0.1499, 0.5], ["Mn", "2a", 0, 0, 0], ["O", "4i", 0.2904, 0, 0.163], ["O", "8j", 0.1267, 0.1452, 0.8242]], "relaxed_in": "r²SCAN", "starting_structure": "a calculated one from the Alexandria database"}, "ground_state": {"method": "r²SCAN", "program": "dft", "energy_above_hull_meV_per_atom": 73, "magnetic_order": "antiferromagnetic"}, "notes_on_the_results": {"notes": ["By Löwdin's projections, Mn's d orbitals hold 4.98 electrons, and dxy + dx²−y² − (dxz + dyz)/2 − dz² is −0.03, with z along the axis of Vzz. These counts move charge from anions to cations, so they compare only between sites with like neighbours, and to about 0.03 electron. A positive imbalance makes Vzz more positive, but uneven p orbitals, which aren't counted, often outweigh it.", "Where the asymmetry is near 1, Vzz's sign and axis say little.", "The remaining notes are on the crystal's structure and ground state.", "A non-collinear magnetic order, of which none was calculated, is likely to be lower.", "Without a U, the gap in r²SCAN of a compound with moments on an open d shell can be several times too narrow."]}, "run_times": {"this_property": ["r²SCAN single point with electric field gradients (22 atoms, 120 k-points, spin-polarised): 64 s on 16 vCPUs (Intel Xeon).", "r²SCAN single point (22 atoms, 120 k-points, spin-polarised): 90 s on 16 vCPUs (Intel Xeon).", "Together these used 41 vCPU-minutes."]}}